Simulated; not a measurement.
{"formula": "TcCl3", "space_group": "R-3m", "property": "effective masses", "method": {"name": "r²SCAN+rVV10 without spin–orbit coupling or phonons, as the bare bands' conductivity masses, averaged over each edge's carriers at 300 K", "program": "The DFT code and BoltzTraP2 26.3.1", "known_error": "We have no test on magnets or on bands as narrow as its electrons' and holes', whose masses depend strongly on the functional, and whose real carriers often hop as small polarons."}, "notes": ["A carrier's mass is the harmonic mean over directions.", "The distance to the next band is the least at one k-point, among the states within 0.1 eV of the edge.", "The masses are averaged over magnetic domains.", "The moments are held in their order, which a real crystal may have lost at 300 K. Another order, even of nearly the same energy, can halve or double a heavy mass.", "Values are capped at 50 mₑ. A heavier mass is only rough, and the interpolation's noise can make it far too light.", "Coordinates of k are in the reciprocal axes of the conventional cell.", "The remaining notes are on the crystal's structure and ground state.", "Without a U, the gap in r²SCAN+rVV10 of a compound with moments on an open d shell can be several times too narrow.", "r²SCAN+rVV10 can choose the wrong magnetic order, or give one to a crystal that really has none."], "caution": "Some of these results are doubtful; see the notes after them.", "structure": {"cell": {"a": 10.191, "c": 19.999}, "sites": [["Tc", "18h", 0.0797, 0.9203, 0.2731], ["Cl", "18h", 0.1051, 0.8949, 0.1632], ["Cl", "18h", 0.1056, 0.8944, 0.3898], ["Cl", "18h", 0.1556, 0.8444, 0.7239]], "relaxed_in": "r²SCAN+rVV10", "starting_structure": "a measured one from the Crystallography Open Database"}, "values": {"electron_mass_mₑ": "over 50", "electron_masses_by_direction_mₑ": {"in the ab plane": "over 50", "along c": 43}, "electron_density_of_states_mass_mₑ": 13, "effective_density_of_conduction_states_at_300_K_per_cm3": 1.2e+21, "conduction_bottom_at": "zone-boundary point k = (0, 0, 1.5)", "distance_to_the_next_conduction_band_of_its_spin_eV": 0.08, "hole_mass_mₑ": 30, "hole_masses_by_direction_mₑ": {"in the ab plane": 21, "along c": "over 50"}, "hole_density_of_states_mass_mₑ": 17, "effective_density_of_valence_states_at_300_K_per_cm3": 1.8e+21, "valence_top_at": "near k = (0.26, 0.26, 0.43)", "distance_to_the_next_valence_band_of_its_spin_eV": 0.03}, "ground_state": {"method": "r²SCAN+rVV10", "program": "dft", "energy_above_hull_meV_per_atom": 0, "magnetic_order": "antiferromagnetic"}, "notes_on_the_results": {"notes": ["Electrons, whose edge lies at the zone-boundary point k = (0, 0, 1.5): 61 mₑ in the ab plane and 43.2 along c, with a harmonic mean of 54. Their density-of-states mass, with all bands and valleys, is 12.9 mₑ. At the edge's own wavevector, the next band of its spin lies 0.10 eV higher. Among the states within 0.1 eV of the edge, that vertical distance falls to about 0.08 eV.", "Holes, whose edge lies at a point near k = (0.26, 0.26, 0.43): 21.4 mₑ in the ab plane and 200 along c, with a harmonic mean of 30.4. Their density-of-states mass, with all bands and valleys, is 17.1 mₑ. At the edge's own wavevector, the next band of its spin lies 0.24 eV lower. Among the states within 0.1 eV of the edge, that vertical distance falls to about 0.03 eV.", "HSE06 puts the valence top at zone-boundary point k = (0, 0.5, 1), so the holes' masses may differ from these.", "The gap of these bands, 0.97 eV, is well under HSE06's, 1.69, so their edges may be other states than the real ones, or have other shapes.", "The remaining notes are on the crystal's structure and ground state.", "In its magnetic order, a distortion strains the crystal by up to 0.4% and shifts atoms by up to 0.04 Å, which is averaged out in the structure that is given."]}, "run_times": {"this_property": ["r²SCAN+rVV10 single point with band energies, 6 runs (24 atoms, 75 k-points, spin-polarised): from 43 s (bands at 14 k-points) to 5.8 min (bands at 320 k-points) on 16 vCPUs (AMD EPYC), summing to 15 min.", "BoltzTraP2, band interpolation and Boltzmann transport (24 atoms, 14 bands, 220 irreducible k-points): 5 s on 4 vCPUs (AMD EPYC).", "Together these used 4.1 vCPU-hours."]}}